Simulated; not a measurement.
{"formula": "Ac2SnI2", "space_group": "R-3m", "property": "orbital make-up of the electronic states", "method": {"name": "r²SCAN+rVV10, with Löwdin's projections of the states", "program": "our DFT code", "known_error": "In our tests on 61 crystals, our DFT code and VASP agreed within 0.05 eV on a centre and 1 point on a share nine times in ten, but another choice of orbitals often changes a share by 10 to 60% of itself, and typically moves a centre by 0.1 eV, or by 0.3 for an early metal's d and 0.7 for a metal's p."}, "notes": ["Our DFT code projects the states on free atoms' orbitals, made orthogonal by Löwdin's method, and our own script averages over energy, so counts and shares are approximate.", "A shell's centre is the mean energy of the middle 80% of its filled states, over all its element's atoms, and its marks are the means around their 10% and 90% points. Its count includes its share of the bonds, so a formally empty shell has one too.", "Energies are from the valence-band top, and states are counted down to −12 eV, or −17 for Ac 6d, Sn 5s, Sn 5p and I 5p. A shell may have gaps between its marks, so its centre is a mean and needn't be a level. Weight in a distant band can pull a mark far out, and the centre too.", "The shares of the highest filled and the lowest empty state are means over any states that are degenerate with them. Those within 0.3 eV can differ, since a flatter band nearby can outweigh that state.", "The rest of the states lies in shells that aren't named, such as most elements' outer s, or in no orbital, as between the atoms. Most metals' empty p shells aren't projected on, so their neighbours' counts and shares take in part of that weight.", "The d shell of Ac is wide enough to take in part of the neighbours' states, so its weight in the filled states can be too high.", "The f shell of Ac is empty in the free atom, so its count is mixed in from other states, and its weight in the filled states depends much on the projection.", "r²SCAN puts the empty f levels of Ac too low, so their share of the lowest empty states can be too high.", "These states are calculated without spin–orbit coupling, which would split I 5p and Sn 5p.", "The remaining notes are on the crystal's structure and ground state.", "With spin–orbit coupling a gap in r²SCAN+rVV10 is usually too narrow, so it needn't be nearer the real one than the gap without."], "caution": "The crystal's structure or ground state is in some doubt; see the notes after the results.", "values": {"filled_shells": {"Ac 6d": {"electrons_per_atom": 1.9, "centre_eV": null, "lower_mark_eV": null, "upper_mark_eV": -0.2}, "Ac 5f": {"electrons_per_atom": 0.3, "centre_eV": -2.09, "lower_mark_eV": -5.1, "upper_mark_eV": -0.2}, "Sn 5s": {"electrons_per_atom": 1.3, "centre_eV": -6.18, "lower_mark_eV": -7.0, "upper_mark_eV": -5.4}, "Sn 5p": {"electrons_per_atom": 3.2, "centre_eV": -0.69, "lower_mark_eV": -4.1, "upper_mark_eV": -0.2}, "I 5p": {"electrons_per_atom": 5.2, "centre_eV": -3.48, "lower_mark_eV": -4.1, "upper_mark_eV": -2.9}}, "shares_within_0.3_eV_of_the_valence_band_top_percent": {"Sn 5p": 47, "Ac 6d": 40, "Ac 5f": 7, "I 5p": 3, "the rest": 2}, "shares_within_0.3_eV_of_the_conduction_band_bottom_percent": {"Ac 6d": 87, "I 5p": 5, "Ac 5f": 3, "Sn 5p": 3, "the rest": 3}, "shares_of_the_highest_filled_state_percent": {"Sn 5p": 45, "Ac 6d": 36, "Ac 5f": 11, "I 5p": 8, "the rest": 1}, "shares_of_the_lowest_empty_state_percent": {"Ac 6d": 92, "I 5p": 4, "Ac 5f": 1, "the rest": 3}}, "structure": {"cell": {"a": 4.814, "c": 32.911}, "sites": [["Ac", "6c", 0, 0, 0.3891], ["Sn", "3a", 0, 0, 0], ["I", "6c", 0, 0, 0.2162]], "relaxed_in": "r²SCAN+rVV10", "starting_structure": "a calculated one from the Open Quantum Materials Database"}, "ground_state": {"method": "r²SCAN+rVV10", "program": "our DFT code", "energy_above_hull_meV_per_atom": 0, "magnetic_order": "none"}, "notes_on_the_results": {"notes": ["Part of Ac 6d lies far down, among the s bands, which pull its lower mark down to −8.5 eV, and can pull its centre too, which comes out at −2.28 eV, so neither is given as a value.", "The remaining notes are on the crystal's structure and ground state.", "At its size, the gap in r²SCAN+rVV10 is typically 20 to 40% too narrow, by our tests, and can be under half the real one."]}, "run_times": {"this_property": ["Our DFT code, r²SCAN+rVV10 single point with density of states (5 atoms, 7×7×7 k-mesh, 14×14×14 k-mesh for the density of states): 41 s on 16 vCPUs (Intel Xeon)."]}}